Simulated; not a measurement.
{"series": "on α-cristobalite SiO₂(101) with 4.9 single silanols per nm², at a grafted M–OH: SiCl₄ binds at O–H and loses Cl as HCl", "what_changes": "the hydroxide or amide that is grafted beneath", "about": "These values are gathered from the members' own records, and the series may have further members that aren't given here. A pair of members is compared in the methods that have both. The methods disagree on it if two put it in opposite orders, each by more than any stated margin, and it's otherwise too close to tell if one is within that margin. Signs are counted likewise. A percentage is null where the mean size is within the margin. Agreement between methods doesn't show that they're right.", "quantities": [{"quantity": "the barrier from the lowest earlier minimum on the surface to the saddle, in eV", "methods_and_checks": [{"for": ["Al(OH)₂", "B(OH)₂", "Ga(OH)₂", "La(OH)₂", "Sn(OH)₃", "Ta(OH)₄", "Y(OH)₂", "Zn(OH)", "Zr(OH)₃"], "about": "Plane-wave PAW DFT on slabs in VASP 6.6.1, with no zero-point terms. A learned potential proposed the structures, r²SCAN+rVV10 converged them, and any other method is a single point on those. This sort of step missed our check against measurements. Against 4 measured apparent activation energies, of silanes with silica's OH and of water with Al–CH₃, with zero-point terms added, r²SCAN+rVV10 was off by 0.27 eV on average (31% of their mean size), and too low in 2. On the same structures the error was 0.26 eV (30%) in HSE06-D3(BJ), 0.28 eV (33%) in rev-vdW-DF2, 0.48 eV (56%) in RPBE. Of 5 differences over 0.3 eV between those cases, r²SCAN+rVV10 had the right sign in 3, and was off by 0.45 eV (55%) on average. One reference was measured in supercritical CO₂, and one is our slope through two measured rates. No barrier of a metal precursor, or on a nitride, was checked. As a rough test of energies, one molecule's ligand exchanges in r²SCAN+rVV10 released this share of a whole cycle's measured heat, which includes the film's condensation: 72% for Al₂O₃. These checks, and any counts of repeated searches, are from calculations in our DFT code, another code. On our DFT code's structures for 81 cases, VASP's barriers and energies differed from that code's by a mean 0.016 eV in r²SCAN+rVV10 (1.4% of their mean size), by 0.009 eV or less in HSE06-D3(BJ) and RPBE (under 1%), and by 0.031 eV in rev-vdW-DF2 (3%). In the 38 quickest of 64 cases that were repeated whole, r²SCAN+rVV10's values differed by a median 0.013 eV (1%). But three of those searches ended with another path or site, and had values up to fourfold, or 1.5 eV, apart. RPBE has no dispersion term, so can put a state that dispersion binds, as it does a large adsorbed molecule, far too high. The methods' agreement is therefore also counted without it."}, {"for": ["Ge(OH)₃", "In(OH)₂", "Mg(OH)", "Si(OH)₃"], "about": "Plane-wave PAW DFT on slabs in VASP 6.6.1, with no zero-point terms. A learned potential proposed the structures, r²SCAN+rVV10 converged them, and any other method is a single point on those. This sort of step missed our check against measurements. Against 4 measured apparent activation energies, of silanes with silica's OH and of water with Al–CH₃, with zero-point terms added, r²SCAN+rVV10 was off by 0.27 eV on average (31% of their mean size), and too low in 2. On the same structures the error was 0.26 eV (30%) in HSE06-D3(BJ), 0.28 eV (33%) in rev-vdW-DF2, 0.48 eV (56%) in RPBE. Of 5 differences over 0.3 eV between those cases, r²SCAN+rVV10 had the right sign in 3, and was off by 0.45 eV (55%) on average. One reference was measured in supercritical CO₂, and one is our slope through two measured rates. No barrier of a metal precursor, or on a nitride, was checked. As a rough test of energies, one molecule's ligand exchanges in r²SCAN+rVV10 released this share of a whole cycle's measured heat, which includes the film's condensation: 72% for Al₂O₃. These checks, and any counts of repeated searches, are from calculations in our DFT code, another code. On our DFT code's structures for 81 cases, VASP's barriers and energies differed from that code's by a mean 0.016 eV in r²SCAN+rVV10 (1.4% of their mean size), by 0.009 eV or less in HSE06-D3(BJ) and RPBE (under 1%), and by 0.031 eV in rev-vdW-DF2 (3%). In the 38 quickest of 64 cases that were repeated whole, r²SCAN+rVV10's values differed by a median 0.013 eV (1%). But three of those searches ended with another path or site, and had values up to fourfold, or 1.5 eV, apart. RPBE has no dispersion term, so can put a state that dispersion binds, as it does a large adsorbed molecule, far too high. The methods' agreement is therefore also counted without it. A value “on a cluster” is a hybrid's on the slab, corrected to the named method on a cluster that is cut from it, and so isn't independent of that hybrid's."}], "members": [{"member": "Al(OH)₂", "note": "Its own record lists a doubt. It counts from a metastable hydroxide, unlike some other steps on grafted hydroxides, so a difference from those can be that of their forms.", "r²SCAN+rVV10": 0.31, "HSE06-D3(BJ)": 0.37, "rev-vdW-DF2": 0.28, "RPBE": 0.4}, {"member": "B(OH)₂", "r²SCAN+rVV10": 1.09, "HSE06-D3(BJ)": 1.18, "rev-vdW-DF2": 1.05, "RPBE": 1.11}, {"member": "Ga(OH)₂", "note": "Only a part of the step has a saddle."}, {"member": "Ge(OH)₃", "note": "Its own record lists a doubt.", "r²SCAN+rVV10": 0.82, "CCSD(T) on a cluster": 0.93, "HSE06-D3(BJ)": 0.84, "rev-vdW-DF2": 0.8, "RPBE": 1.04, "ωB97M-V on a cluster": 0.83}, {"member": "In(OH)₂", "note": "Its value was withheld."}, {"member": "La(OH)₂", "note": "Its own record lists a doubt. Its barrier is out of a deeper well, in which a ligand has passed to the surface. It counts from a metastable hydroxide, unlike some other steps on grafted hydroxides, so a difference from those can be that of their forms. In such a lowest product the bridging O usually keeps an H, and the graft can gain a further bond to the surface, which the value includes.", "r²SCAN+rVV10": 0.56, "HSE06-D3(BJ)": 0.57, "rev-vdW-DF2": 0.49, "RPBE": 0.37}, {"member": "Mg(OH)", "note": "Its own record lists a doubt. It counts from a metastable hydroxide, unlike some other steps on grafted hydroxides, so a difference from those can be that of their forms.", "r²SCAN+rVV10": 0.4, "HSE06-D3(BJ)": 0.43, "rev-vdW-DF2": 0.37, "RPBE": 0.18, "ωB97M-V on a cluster": 0.61}, {"member": "Si(OH)₃", "note": "Its own record lists a doubt.", "r²SCAN+rVV10": 0.85, "CCSD(T) on a cluster": 1.04, "HSE06-D3(BJ)": 0.92, "rev-vdW-DF2": 0.79, "RPBE": 1.0, "ωB97M-V on a cluster": 0.97}, {"member": "Sn(OH)₃", "note": "Its own record lists a doubt. It counts from a metastable hydroxide, unlike some other steps on grafted hydroxides, so a difference from those can be that of their forms.", "r²SCAN+rVV10": 0.42, "HSE06-D3(BJ)": 0.49, "rev-vdW-DF2": 0.44, "RPBE": 0.66}, {"member": "Ta(OH)₄", "r²SCAN+rVV10": 0.58, "HSE06-D3(BJ)": 0.6, "rev-vdW-DF2": 0.54, "RPBE": 0.49}, {"member": "Y(OH)₂", "note": "Its value was withheld."}, {"member": "Zn(OH)", "note": "Other bonds changed too, so its value isn't this step's."}, {"member": "Zr(OH)₃", "note": "Its own record lists a doubt. Its barrier is out of a deeper well, in which a ligand has passed to the surface. In such a lowest product the bridging O usually keeps an H, and the graft can gain a further bond to the surface, which the value includes. Its saddle is very loose, or another motion's.", "r²SCAN+rVV10": 0.76, "HSE06-D3(BJ)": 0.77, "rev-vdW-DF2": 0.69, "RPBE": 0.64}], "agreement": {"margin": 0.03, "all methods but RPBE and CCSD(T) on a cluster and ωB97M-V on a cluster": {"on_each_member's_sign": {"agree": 9, "disagree": 0}, "on_each_pair's_order": {"agree": 33, "disagree": 0, "too_close_to_tell": 3}}, "all methods": {"on_each_member's_sign": {"agree": 9, "disagree": 0}, "on_each_pair's_order": {"agree": 28, "disagree": 4, "too_close_to_tell": 4}}, "HSE06-D3(BJ) against r²SCAN+rVV10": {"on_each_member's_sign": {"agree": 9, "disagree": 0}, "on_each_pair's_order": {"agree": 33, "disagree": 0, "too_close_to_tell": 3}, "mean_difference": 0.0422, "mean_absolute_difference_as_percent_of_the_mean_size": 6.6, "mean_absolute_difference_in_changes_between_members_as_percent_of_their_mean_size": 11.7}, "rev-vdW-DF2 against r²SCAN+rVV10": {"on_each_member's_sign": {"agree": 9, "disagree": 0}, "on_each_pair's_order": {"agree": 33, "disagree": 0, "too_close_to_tell": 3}, "mean_difference": -0.0378, "mean_absolute_difference_as_percent_of_the_mean_size": 6.6, "mean_absolute_difference_in_changes_between_members_as_percent_of_their_mean_size": 10.6}, "RPBE against r²SCAN+rVV10": {"on_each_member's_sign": {"agree": 9, "disagree": 0}, "on_each_pair's_order": {"agree": 28, "disagree": 3, "too_close_to_tell": 5}, "mean_difference": 0.0111, "mean_absolute_difference_as_percent_of_the_mean_size": 23.1, "mean_absolute_difference_in_changes_between_members_as_percent_of_their_mean_size": 69.3}, "ωB97M-V on a cluster against r²SCAN+rVV10": {"on_each_member's_sign": {"agree": 3, "disagree": 0}, "on_each_pair's_order": {"agree": 2, "disagree": 0, "too_close_to_tell": 1}, "mean_difference": 0.113, "mean_absolute_difference_as_percent_of_the_mean_size": 16.4, "mean_absolute_difference_in_changes_between_members_as_percent_of_their_mean_size": 44.4}, "CCSD(T) on a cluster against r²SCAN+rVV10": {"on_each_member's_sign": {"agree": 2, "disagree": 0}, "on_each_pair's_order": {"agree": 0, "disagree": 0, "too_close_to_tell": 1}, "mean_difference": 0.15, "mean_absolute_difference_as_percent_of_the_mean_size": 18.0, "mean_absolute_difference_in_changes_between_members_as_percent_of_their_mean_size": 266.7}}}, {"quantity": "the largest rise on the whole way from the reactants to the products, any desorption included, in eV", "methods_and_checks": [{"for": ["Al(OH)₂", "B(OH)₂", "Ga(OH)₂", "La(OH)₂", "Sn(OH)₃", "Ta(OH)₄", "Y(OH)₂", "Zn(OH)", "Zr(OH)₃"], "about": "Plane-wave PAW DFT on slabs in VASP 6.6.1, with no zero-point terms. A learned potential proposed the structures, r²SCAN+rVV10 converged them, and any other method is a single point on those. This sort of step missed our check against measurements. Against 4 measured apparent activation energies, of silanes with silica's OH and of water with Al–CH₃, with zero-point terms added, r²SCAN+rVV10 was off by 0.27 eV on average (31% of their mean size), and too low in 2. On the same structures the error was 0.26 eV (30%) in HSE06-D3(BJ), 0.28 eV (33%) in rev-vdW-DF2, 0.48 eV (56%) in RPBE. Of 5 differences over 0.3 eV between those cases, r²SCAN+rVV10 had the right sign in 3, and was off by 0.45 eV (55%) on average. One reference was measured in supercritical CO₂, and one is our slope through two measured rates. No barrier of a metal precursor, or on a nitride, was checked. As a rough test of energies, one molecule's ligand exchanges in r²SCAN+rVV10 released this share of a whole cycle's measured heat, which includes the film's condensation: 72% for Al₂O₃. These checks, and any counts of repeated searches, are from calculations in our DFT code, another code. On our DFT code's structures for 81 cases, VASP's barriers and energies differed from that code's by a mean 0.016 eV in r²SCAN+rVV10 (1.4% of their mean size), by 0.009 eV or less in HSE06-D3(BJ) and RPBE (under 1%), and by 0.031 eV in rev-vdW-DF2 (3%). In the 38 quickest of 64 cases that were repeated whole, r²SCAN+rVV10's values differed by a median 0.013 eV (1%). But three of those searches ended with another path or site, and had values up to fourfold, or 1.5 eV, apart. RPBE has no dispersion term, so can put a state that dispersion binds, as it does a large adsorbed molecule, far too high. The methods' agreement is therefore also counted without it."}, {"for": ["Ge(OH)₃", "In(OH)₂", "Mg(OH)", "Si(OH)₃"], "about": "Plane-wave PAW DFT on slabs in VASP 6.6.1, with no zero-point terms. A learned potential proposed the structures, r²SCAN+rVV10 converged them, and any other method is a single point on those. This sort of step missed our check against measurements. Against 4 measured apparent activation energies, of silanes with silica's OH and of water with Al–CH₃, with zero-point terms added, r²SCAN+rVV10 was off by 0.27 eV on average (31% of their mean size), and too low in 2. On the same structures the error was 0.26 eV (30%) in HSE06-D3(BJ), 0.28 eV (33%) in rev-vdW-DF2, 0.48 eV (56%) in RPBE. Of 5 differences over 0.3 eV between those cases, r²SCAN+rVV10 had the right sign in 3, and was off by 0.45 eV (55%) on average. One reference was measured in supercritical CO₂, and one is our slope through two measured rates. No barrier of a metal precursor, or on a nitride, was checked. As a rough test of energies, one molecule's ligand exchanges in r²SCAN+rVV10 released this share of a whole cycle's measured heat, which includes the film's condensation: 72% for Al₂O₃. These checks, and any counts of repeated searches, are from calculations in our DFT code, another code. On our DFT code's structures for 81 cases, VASP's barriers and energies differed from that code's by a mean 0.016 eV in r²SCAN+rVV10 (1.4% of their mean size), by 0.009 eV or less in HSE06-D3(BJ) and RPBE (under 1%), and by 0.031 eV in rev-vdW-DF2 (3%). In the 38 quickest of 64 cases that were repeated whole, r²SCAN+rVV10's values differed by a median 0.013 eV (1%). But three of those searches ended with another path or site, and had values up to fourfold, or 1.5 eV, apart. RPBE has no dispersion term, so can put a state that dispersion binds, as it does a large adsorbed molecule, far too high. The methods' agreement is therefore also counted without it. A value “on a cluster” is a hybrid's on the slab, corrected to the named method on a cluster that is cut from it, and so isn't independent of that hybrid's."}], "members": [{"member": "Al(OH)₂", "note": "Its own record lists a doubt. It counts from a metastable hydroxide, unlike some other steps on grafted hydroxides, so a difference from those can be that of their forms.", "r²SCAN+rVV10": 0.31, "HSE06-D3(BJ)": 0.37, "rev-vdW-DF2": 0.28, "RPBE": 0.63}, {"member": "B(OH)₂", "r²SCAN+rVV10": 1.09, "HSE06-D3(BJ)": 1.18, "rev-vdW-DF2": 1.05, "RPBE": 1.4}, {"member": "Ga(OH)₂", "note": "Its own record lists a doubt. One of its bonds parts where no saddle was located, so its value may be too low. It counts from a metastable hydroxide, unlike some other steps on grafted hydroxides, so a difference from those can be that of their forms.", "r²SCAN+rVV10": 0.42, "HSE06-D3(BJ)": 0.48, "rev-vdW-DF2": 0.42, "RPBE": 0.58}, {"member": "Ge(OH)₃", "note": "Its own record lists a doubt.", "r²SCAN+rVV10": 0.82, "CCSD(T) on a cluster": 0.93, "HSE06-D3(BJ)": 0.84, "rev-vdW-DF2": 0.8, "RPBE": 1.29, "ωB97M-V on a cluster": 0.83}, {"member": "In(OH)₂", "note": "Its value was withheld."}, {"member": "La(OH)₂", "note": "Its own record lists a doubt. Its barrier is out of a deeper well, in which a ligand has passed to the surface. It counts from a metastable hydroxide, unlike some other steps on grafted hydroxides, so a difference from those can be that of their forms. In such a lowest product the bridging O usually keeps an H, and the graft can gain a further bond to the surface, which the value includes.", "r²SCAN+rVV10": 0.9, "HSE06-D3(BJ)": 0.82, "rev-vdW-DF2": 0.76, "RPBE": 0.37}, {"member": "Mg(OH)", "note": "Its own record lists a doubt. It counts from a metastable hydroxide, unlike some other steps on grafted hydroxides, so a difference from those can be that of their forms.", "r²SCAN+rVV10": 0.74, "HSE06-D3(BJ)": 0.73, "rev-vdW-DF2": 0.65, "RPBE": 0.18, "ωB97M-V on a cluster": 0.8}, {"member": "Si(OH)₃", "note": "Its own record lists a doubt.", "r²SCAN+rVV10": 0.85, "CCSD(T) on a cluster": 1.04, "HSE06-D3(BJ)": 0.92, "rev-vdW-DF2": 0.79, "RPBE": 1.28, "ωB97M-V on a cluster": 0.97}, {"member": "Sn(OH)₃", "note": "Its own record lists a doubt. It counts from a metastable hydroxide, unlike some other steps on grafted hydroxides, so a difference from those can be that of their forms.", "r²SCAN+rVV10": 0.42, "HSE06-D3(BJ)": 0.49, "rev-vdW-DF2": 0.44, "RPBE": 0.94}, {"member": "Ta(OH)₄", "r²SCAN+rVV10": 0.89, "HSE06-D3(BJ)": 0.87, "rev-vdW-DF2": 0.84, "RPBE": 1.13}, {"member": "Y(OH)₂", "note": "Its value was withheld."}, {"member": "Zn(OH)", "note": "Other bonds changed too, so its value isn't this step's."}, {"member": "Zr(OH)₃", "note": "Its own record lists a doubt. Its barrier is out of a deeper well, in which a ligand has passed to the surface. In such a lowest product the bridging O usually keeps an H, and the graft can gain a further bond to the surface, which the value includes.", "r²SCAN+rVV10": 1.08, "HSE06-D3(BJ)": 1.03, "rev-vdW-DF2": 0.94, "RPBE": 0.64}], "agreement": {"margin": 0.03, "all methods but RPBE and CCSD(T) on a cluster and ωB97M-V on a cluster": {"on_each_member's_sign": {"agree": 10, "disagree": 0}, "on_each_pair's_order": {"agree": 37, "disagree": 3, "too_close_to_tell": 5}}, "all methods": {"on_each_member's_sign": {"agree": 10, "disagree": 0}, "on_each_pair's_order": {"agree": 24, "disagree": 15, "too_close_to_tell": 6}}, "HSE06-D3(BJ) against r²SCAN+rVV10": {"on_each_member's_sign": {"agree": 10, "disagree": 0}, "on_each_pair's_order": {"agree": 37, "disagree": 2, "too_close_to_tell": 6}, "mean_difference": 0.021, "mean_absolute_difference_as_percent_of_the_mean_size": 7.0, "mean_absolute_difference_in_changes_between_members_as_percent_of_their_mean_size": 21.1}, "rev-vdW-DF2 against r²SCAN+rVV10": {"on_each_member's_sign": {"agree": 10, "disagree": 0}, "on_each_pair's_order": {"agree": 39, "disagree": 1, "too_close_to_tell": 5}, "mean_difference": -0.055, "mean_absolute_difference_as_percent_of_the_mean_size": 7.8, "mean_absolute_difference_in_changes_between_members_as_percent_of_their_mean_size": 19.8}, "RPBE against r²SCAN+rVV10": {"on_each_member's_sign": {"agree": 10, "disagree": 0}, "on_each_pair's_order": {"agree": 25, "disagree": 15, "too_close_to_tell": 5}, "mean_difference": 0.092, "mean_absolute_difference_as_percent_of_the_mean_size": 52.9, "mean_absolute_difference_in_changes_between_members_as_percent_of_their_mean_size": 148.9}, "ωB97M-V on a cluster against r²SCAN+rVV10": {"on_each_member's_sign": {"agree": 3, "disagree": 0}, "on_each_pair's_order": {"agree": 1, "disagree": 0, "too_close_to_tell": 2}, "mean_difference": 0.0633, "mean_absolute_difference_as_percent_of_the_mean_size": 7.9, "mean_absolute_difference_in_changes_between_members_as_percent_of_their_mean_size": 100.0}, "CCSD(T) on a cluster against r²SCAN+rVV10": {"on_each_member's_sign": {"agree": 2, "disagree": 0}, "on_each_pair's_order": {"agree": 0, "disagree": 0, "too_close_to_tell": 1}, "mean_difference": 0.15, "mean_absolute_difference_as_percent_of_the_mean_size": 18.0, "mean_absolute_difference_in_changes_between_members_as_percent_of_their_mean_size": 266.7}}}, {"quantity": "the saddle's energy from the gas, in eV", "methods_and_checks": [{"for": ["Al(OH)₂", "B(OH)₂", "Ga(OH)₂", "La(OH)₂", "Sn(OH)₃", "Ta(OH)₄", "Y(OH)₂", "Zn(OH)", "Zr(OH)₃"], "about": "Plane-wave PAW DFT on slabs in VASP 6.6.1, with no zero-point terms. A learned potential proposed the structures, r²SCAN+rVV10 converged them, and any other method is a single point on those. This sort of step missed our check against measurements. Against 4 measured apparent activation energies, of silanes with silica's OH and of water with Al–CH₃, with zero-point terms added, r²SCAN+rVV10 was off by 0.27 eV on average (31% of their mean size), and too low in 2. On the same structures the error was 0.26 eV (30%) in HSE06-D3(BJ), 0.28 eV (33%) in rev-vdW-DF2, 0.48 eV (56%) in RPBE. Of 5 differences over 0.3 eV between those cases, r²SCAN+rVV10 had the right sign in 3, and was off by 0.45 eV (55%) on average. One reference was measured in supercritical CO₂, and one is our slope through two measured rates. No barrier of a metal precursor, or on a nitride, was checked. As a rough test of energies, one molecule's ligand exchanges in r²SCAN+rVV10 released this share of a whole cycle's measured heat, which includes the film's condensation: 72% for Al₂O₃. These checks, and any counts of repeated searches, are from calculations in our DFT code, another code. On our DFT code's structures for 81 cases, VASP's barriers and energies differed from that code's by a mean 0.016 eV in r²SCAN+rVV10 (1.4% of their mean size), by 0.009 eV or less in HSE06-D3(BJ) and RPBE (under 1%), and by 0.031 eV in rev-vdW-DF2 (3%). In the 38 quickest of 64 cases that were repeated whole, r²SCAN+rVV10's values differed by a median 0.013 eV (1%). But three of those searches ended with another path or site, and had values up to fourfold, or 1.5 eV, apart. RPBE has no dispersion term, so can put a state that dispersion binds, as it does a large adsorbed molecule, far too high. The methods' agreement is therefore also counted without it."}, {"for": ["Ge(OH)₃", "In(OH)₂", "Mg(OH)", "Si(OH)₃"], "about": "Plane-wave PAW DFT on slabs in VASP 6.6.1, with no zero-point terms. A learned potential proposed the structures, r²SCAN+rVV10 converged them, and any other method is a single point on those. This sort of step missed our check against measurements. Against 4 measured apparent activation energies, of silanes with silica's OH and of water with Al–CH₃, with zero-point terms added, r²SCAN+rVV10 was off by 0.27 eV on average (31% of their mean size), and too low in 2. On the same structures the error was 0.26 eV (30%) in HSE06-D3(BJ), 0.28 eV (33%) in rev-vdW-DF2, 0.48 eV (56%) in RPBE. Of 5 differences over 0.3 eV between those cases, r²SCAN+rVV10 had the right sign in 3, and was off by 0.45 eV (55%) on average. One reference was measured in supercritical CO₂, and one is our slope through two measured rates. No barrier of a metal precursor, or on a nitride, was checked. As a rough test of energies, one molecule's ligand exchanges in r²SCAN+rVV10 released this share of a whole cycle's measured heat, which includes the film's condensation: 72% for Al₂O₃. These checks, and any counts of repeated searches, are from calculations in our DFT code, another code. On our DFT code's structures for 81 cases, VASP's barriers and energies differed from that code's by a mean 0.016 eV in r²SCAN+rVV10 (1.4% of their mean size), by 0.009 eV or less in HSE06-D3(BJ) and RPBE (under 1%), and by 0.031 eV in rev-vdW-DF2 (3%). In the 38 quickest of 64 cases that were repeated whole, r²SCAN+rVV10's values differed by a median 0.013 eV (1%). But three of those searches ended with another path or site, and had values up to fourfold, or 1.5 eV, apart. RPBE has no dispersion term, so can put a state that dispersion binds, as it does a large adsorbed molecule, far too high. The methods' agreement is therefore also counted without it. A value “on a cluster” is a hybrid's on the slab, corrected to the named method on a cluster that is cut from it, and so isn't independent of that hybrid's."}], "members": [{"member": "Al(OH)₂", "note": "Its own record lists a doubt. It counts from a metastable hydroxide, unlike some other steps on grafted hydroxides, so a difference from those can be that of their forms.", "r²SCAN+rVV10": -0.19, "HSE06-D3(BJ)": -0.21, "rev-vdW-DF2": -0.18, "RPBE": 0.63}, {"member": "B(OH)₂", "r²SCAN+rVV10": 0.64, "HSE06-D3(BJ)": 0.66, "rev-vdW-DF2": 0.64, "RPBE": 1.4}, {"member": "Ga(OH)₂", "note": "Only a part of the step has a saddle."}, {"member": "Ge(OH)₃", "note": "Its own record lists a doubt.", "r²SCAN+rVV10": 0.35, "CCSD(T) on a cluster": 0.45, "HSE06-D3(BJ)": 0.33, "rev-vdW-DF2": 0.38, "RPBE": 1.29, "ωB97M-V on a cluster": 0.35}, {"member": "In(OH)₂", "note": "Its value was withheld."}, {"member": "La(OH)₂", "note": "Its own record lists a doubt. Its barrier is out of a deeper well, in which a ligand has passed to the surface. It counts from a metastable hydroxide, unlike some other steps on grafted hydroxides, so a difference from those can be that of their forms. In such a lowest product the bridging O usually keeps an H, and the graft can gain a further bond to the surface, which the value includes.", "r²SCAN+rVV10": -0.91, "HSE06-D3(BJ)": -0.96, "rev-vdW-DF2": -0.78, "RPBE": 0.07}, {"member": "Mg(OH)", "note": "Its own record lists a doubt. It counts from a metastable hydroxide, unlike some other steps on grafted hydroxides, so a difference from those can be that of their forms.", "r²SCAN+rVV10": -1.08, "HSE06-D3(BJ)": -1.08, "rev-vdW-DF2": -0.92, "RPBE": -0.24, "ωB97M-V on a cluster": -1.0}, {"member": "Si(OH)₃", "note": "Its own record lists a doubt.", "r²SCAN+rVV10": 0.39, "CCSD(T) on a cluster": 0.54, "HSE06-D3(BJ)": 0.38, "rev-vdW-DF2": 0.38, "RPBE": 1.28, "ωB97M-V on a cluster": 0.46}, {"member": "Sn(OH)₃", "note": "Its own record lists a doubt. It counts from a metastable hydroxide, unlike some other steps on grafted hydroxides, so a difference from those can be that of their forms.", "r²SCAN+rVV10": -0.11, "HSE06-D3(BJ)": -0.11, "rev-vdW-DF2": -0.05, "RPBE": 0.94}, {"member": "Ta(OH)₄", "r²SCAN+rVV10": -0.03, "HSE06-D3(BJ)": -0.05, "rev-vdW-DF2": 0.02, "RPBE": 1.13}, {"member": "Y(OH)₂", "note": "Its own record lists a doubt. A ligand on its prepared surface had gained or lost an atom.", "r²SCAN+rVV10": -0.47, "HSE06-D3(BJ)": -0.47, "rev-vdW-DF2": -0.4, "RPBE": 0.47}, {"member": "Zn(OH)", "note": "Its own record lists a doubt. Its barrier is out of a deeper well, in which a bond has already changed. It counts from a metastable hydroxide, unlike some other steps on grafted hydroxides, so a difference from those can be that of their forms.", "r²SCAN+rVV10": -0.24, "HSE06-D3(BJ)": -0.21, "rev-vdW-DF2": -0.14, "RPBE": 0.53}, {"member": "Zr(OH)₃", "note": "Its own record lists a doubt. Its barrier is out of a deeper well, in which a ligand has passed to the surface. In such a lowest product the bridging O usually keeps an H, and the graft can gain a further bond to the surface, which the value includes.", "r²SCAN+rVV10": -0.2, "HSE06-D3(BJ)": -0.17, "rev-vdW-DF2": -0.16, "RPBE": 0.6}], "agreement": {"margin": 0.03, "all methods but RPBE and CCSD(T) on a cluster and ωB97M-V on a cluster": {"on_each_member's_sign": {"agree": 10, "disagree": 0, "too_close_to_tell": 1}, "on_each_pair's_order": {"agree": 51, "disagree": 1, "too_close_to_tell": 3}}, "all methods": {"on_each_member's_sign": {"agree": 4, "disagree": 7}, "on_each_pair's_order": {"agree": 51, "disagree": 1, "too_close_to_tell": 3}}, "HSE06-D3(BJ) against r²SCAN+rVV10": {"on_each_member's_sign": {"agree": 10, "disagree": 0, "too_close_to_tell": 1}, "on_each_pair's_order": {"agree": 53, "disagree": 0, "too_close_to_tell": 2}, "mean_difference": -0.00364, "mean_absolute_difference_as_percent_of_the_mean_size": 4.3, "mean_absolute_difference_in_changes_between_members_as_percent_of_their_mean_size": 4.6}, "rev-vdW-DF2 against r²SCAN+rVV10": {"on_each_member's_sign": {"agree": 10, "disagree": 0, "too_close_to_tell": 1}, "on_each_pair's_order": {"agree": 51, "disagree": 1, "too_close_to_tell": 3}, "mean_difference": 0.0582, "mean_absolute_difference_as_percent_of_the_mean_size": 14.3, "mean_absolute_difference_in_changes_between_members_as_percent_of_their_mean_size": 10.4}, "RPBE against r²SCAN+rVV10": {"on_each_member's_sign": {"agree": 4, "disagree": 6, "too_close_to_tell": 1}, "on_each_pair's_order": {"agree": 53, "disagree": 0, "too_close_to_tell": 2}, "mean_difference": 0.905, "mean_absolute_difference_as_percent_of_the_mean_size": 215.8, "mean_absolute_difference_in_changes_between_members_as_percent_of_their_mean_size": 23.9}, "ωB97M-V on a cluster against r²SCAN+rVV10": {"on_each_member's_sign": {"agree": 3, "disagree": 0}, "on_each_pair's_order": {"agree": 3, "disagree": 0}, "mean_difference": 0.05, "mean_absolute_difference_as_percent_of_the_mean_size": 8.2, "mean_absolute_difference_in_changes_between_members_as_percent_of_their_mean_size": 5.4}, "CCSD(T) on a cluster against r²SCAN+rVV10": {"on_each_member's_sign": {"agree": 2, "disagree": 0}, "on_each_pair's_order": {"agree": 1, "disagree": 0}, "mean_difference": 0.125, "mean_absolute_difference_as_percent_of_the_mean_size": 33.8, "mean_absolute_difference_in_changes_between_members_as_percent_of_their_mean_size": 125.0}}}, {"quantity": "the adsorption energy, in eV", "methods_and_checks": [{"for": ["Al(OH)₂", "B(OH)₂", "Ga(OH)₂", "La(OH)₂", "Sn(OH)₃", "Ta(OH)₄", "Y(OH)₂", "Zn(OH)", "Zr(OH)₃"], "about": "Plane-wave PAW DFT on slabs in VASP 6.6.1, with no zero-point terms. A learned potential proposed the structures, r²SCAN+rVV10 converged them, and any other method is a single point on those. This sort of step missed our check against measurements. Against 4 measured apparent activation energies, of silanes with silica's OH and of water with Al–CH₃, with zero-point terms added, r²SCAN+rVV10 was off by 0.27 eV on average (31% of their mean size), and too low in 2. On the same structures the error was 0.26 eV (30%) in HSE06-D3(BJ), 0.28 eV (33%) in rev-vdW-DF2, 0.48 eV (56%) in RPBE. Of 5 differences over 0.3 eV between those cases, r²SCAN+rVV10 had the right sign in 3, and was off by 0.45 eV (55%) on average. One reference was measured in supercritical CO₂, and one is our slope through two measured rates. No barrier of a metal precursor, or on a nitride, was checked. As a rough test of energies, one molecule's ligand exchanges in r²SCAN+rVV10 released this share of a whole cycle's measured heat, which includes the film's condensation: 72% for Al₂O₃. These checks, and any counts of repeated searches, are from calculations in our DFT code, another code. On our DFT code's structures for 81 cases, VASP's barriers and energies differed from that code's by a mean 0.016 eV in r²SCAN+rVV10 (1.4% of their mean size), by 0.009 eV or less in HSE06-D3(BJ) and RPBE (under 1%), and by 0.031 eV in rev-vdW-DF2 (3%). In the 38 quickest of 64 cases that were repeated whole, r²SCAN+rVV10's values differed by a median 0.013 eV (1%). But three of those searches ended with another path or site, and had values up to fourfold, or 1.5 eV, apart. RPBE has no dispersion term, so can put a state that dispersion binds, as it does a large adsorbed molecule, far too high. The methods' agreement is therefore also counted without it."}, {"for": ["Ge(OH)₃", "In(OH)₂", "Mg(OH)", "Si(OH)₃"], "about": "Plane-wave PAW DFT on slabs in VASP 6.6.1, with no zero-point terms. A learned potential proposed the structures, r²SCAN+rVV10 converged them, and any other method is a single point on those. This sort of step missed our check against measurements. Against 4 measured apparent activation energies, of silanes with silica's OH and of water with Al–CH₃, with zero-point terms added, r²SCAN+rVV10 was off by 0.27 eV on average (31% of their mean size), and too low in 2. On the same structures the error was 0.26 eV (30%) in HSE06-D3(BJ), 0.28 eV (33%) in rev-vdW-DF2, 0.48 eV (56%) in RPBE. Of 5 differences over 0.3 eV between those cases, r²SCAN+rVV10 had the right sign in 3, and was off by 0.45 eV (55%) on average. One reference was measured in supercritical CO₂, and one is our slope through two measured rates. No barrier of a metal precursor, or on a nitride, was checked. As a rough test of energies, one molecule's ligand exchanges in r²SCAN+rVV10 released this share of a whole cycle's measured heat, which includes the film's condensation: 72% for Al₂O₃. These checks, and any counts of repeated searches, are from calculations in our DFT code, another code. On our DFT code's structures for 81 cases, VASP's barriers and energies differed from that code's by a mean 0.016 eV in r²SCAN+rVV10 (1.4% of their mean size), by 0.009 eV or less in HSE06-D3(BJ) and RPBE (under 1%), and by 0.031 eV in rev-vdW-DF2 (3%). In the 38 quickest of 64 cases that were repeated whole, r²SCAN+rVV10's values differed by a median 0.013 eV (1%). But three of those searches ended with another path or site, and had values up to fourfold, or 1.5 eV, apart. RPBE has no dispersion term, so can put a state that dispersion binds, as it does a large adsorbed molecule, far too high. The methods' agreement is therefore also counted without it. A value “on a cluster” is a hybrid's on the slab, corrected to the named method on a cluster that is cut from it, and so isn't independent of that hybrid's."}], "members": [{"member": "Al(OH)₂", "note": "Its own record lists a doubt. It counts from a metastable hydroxide, unlike some other steps on grafted hydroxides, so a difference from those can be that of their forms.", "r²SCAN+rVV10": -0.5, "HSE06-D3(BJ)": -0.58, "rev-vdW-DF2": -0.46, "RPBE": 0.22}, {"member": "B(OH)₂", "r²SCAN+rVV10": -0.45, "HSE06-D3(BJ)": -0.52, "rev-vdW-DF2": -0.41, "RPBE": 0.29}, {"member": "Ga(OH)₂", "note": "Its own record lists a doubt. It counts from a metastable hydroxide, unlike some other steps on grafted hydroxides, so a difference from those can be that of their forms.", "r²SCAN+rVV10": -0.5, "HSE06-D3(BJ)": -0.58, "rev-vdW-DF2": -0.46, "RPBE": 0.23}, {"member": "Ge(OH)₃", "note": "Its own record lists a doubt.", "r²SCAN+rVV10": -0.47, "CCSD(T) on a cluster": -0.49, "HSE06-D3(BJ)": -0.5, "rev-vdW-DF2": -0.42, "RPBE": 0.25, "ωB97M-V on a cluster": -0.48}, {"member": "In(OH)₂", "note": "Its own record lists a doubt. Its barrier is out of a deeper well, in which a ligand has passed to the surface. It counts from a metastable hydroxide, unlike some other steps on grafted hydroxides, so a difference from those can be that of their forms. In such a lowest product the bridging O usually keeps an H, and the graft can gain a further bond to the surface, which the value includes.", "r²SCAN+rVV10": -0.51, "HSE06-D3(BJ)": -0.58, "rev-vdW-DF2": -0.45, "RPBE": 0.32, "ωB97M-V on a cluster": -0.56}, {"member": "La(OH)₂", "note": "Its own record lists a doubt. Its barrier is out of a deeper well, in which a ligand has passed to the surface. It counts from a metastable hydroxide, unlike some other steps on grafted hydroxides, so a difference from those can be that of their forms. In such a lowest product the bridging O usually keeps an H, and the graft can gain a further bond to the surface, which the value includes.", "r²SCAN+rVV10": -1.34, "HSE06-D3(BJ)": -1.4, "rev-vdW-DF2": -1.19, "RPBE": -0.17}, {"member": "Mg(OH)", "note": "Its own record lists a doubt. It counts from a metastable hydroxide, unlike some other steps on grafted hydroxides, so a difference from those can be that of their forms.", "r²SCAN+rVV10": -1.49, "HSE06-D3(BJ)": -1.49, "rev-vdW-DF2": -1.29, "RPBE": -0.39, "ωB97M-V on a cluster": -1.57}, {"member": "Si(OH)₃", "note": "Its own record lists a doubt.", "r²SCAN+rVV10": -0.46, "CCSD(T) on a cluster": -0.5, "HSE06-D3(BJ)": -0.53, "rev-vdW-DF2": -0.42, "RPBE": 0.28, "ωB97M-V on a cluster": -0.51}, {"member": "Sn(OH)₃", "note": "Its own record lists a doubt. It counts from a metastable hydroxide, unlike some other steps on grafted hydroxides, so a difference from those can be that of their forms.", "r²SCAN+rVV10": -0.53, "HSE06-D3(BJ)": -0.6, "rev-vdW-DF2": -0.49, "RPBE": 0.28}, {"member": "Ta(OH)₄", "r²SCAN+rVV10": -0.61, "HSE06-D3(BJ)": -0.65, "rev-vdW-DF2": -0.5, "RPBE": 0.64}, {"member": "Y(OH)₂", "note": "Its own record lists a doubt. A ligand on its prepared surface had gained or lost an atom.", "r²SCAN+rVV10": -1.13, "HSE06-D3(BJ)": -1.13, "rev-vdW-DF2": -1.01, "RPBE": 0.05}, {"member": "Zn(OH)", "note": "Its own record lists a doubt. Its barrier is out of a deeper well, in which a bond has already changed. It counts from a metastable hydroxide, unlike some other steps on grafted hydroxides, so a difference from those can be that of their forms.", "r²SCAN+rVV10": -0.47, "HSE06-D3(BJ)": -0.53, "rev-vdW-DF2": -0.42, "RPBE": 0.29}, {"member": "Zr(OH)₃", "note": "Its own record lists a doubt. Its barrier is out of a deeper well, in which a ligand has passed to the surface. In such a lowest product the bridging O usually keeps an H, and the graft can gain a further bond to the surface, which the value includes.", "r²SCAN+rVV10": -0.55, "HSE06-D3(BJ)": -0.63, "rev-vdW-DF2": -0.51, "RPBE": 0.28}], "agreement": {"margin": 0.03, "all methods but RPBE and CCSD(T) on a cluster and ωB97M-V on a cluster": {"on_each_member's_sign": {"agree": 13, "disagree": 0}, "on_each_pair's_order": {"agree": 56, "disagree": 0, "too_close_to_tell": 22}}, "all methods": {"on_each_member's_sign": {"agree": 2, "disagree": 11}, "on_each_pair's_order": {"agree": 38, "disagree": 13, "too_close_to_tell": 27}}, "HSE06-D3(BJ) against r²SCAN+rVV10": {"on_each_member's_sign": {"agree": 13, "disagree": 0}, "on_each_pair's_order": {"agree": 60, "disagree": 0, "too_close_to_tell": 18}, "mean_difference": -0.0546, "mean_absolute_difference_as_percent_of_the_mean_size": 7.9, "mean_absolute_difference_in_changes_between_members_as_percent_of_their_mean_size": 8.7}, "rev-vdW-DF2 against r²SCAN+rVV10": {"on_each_member's_sign": {"agree": 13, "disagree": 0}, "on_each_pair's_order": {"agree": 56, "disagree": 0, "too_close_to_tell": 22}, "mean_difference": 0.0754, "mean_absolute_difference_as_percent_of_the_mean_size": 10.9, "mean_absolute_difference_in_changes_between_members_as_percent_of_their_mean_size": 15.1}, "RPBE against r²SCAN+rVV10": {"on_each_member's_sign": {"agree": 2, "disagree": 11}, "on_each_pair's_order": {"agree": 38, "disagree": 13, "too_close_to_tell": 27}, "mean_difference": 0.891, "mean_absolute_difference_as_percent_of_the_mean_size": 128.5, "mean_absolute_difference_in_changes_between_members_as_percent_of_their_mean_size": 62.0}, "ωB97M-V on a cluster against r²SCAN+rVV10": {"on_each_member's_sign": {"agree": 4, "disagree": 0}, "on_each_pair's_order": {"agree": 5, "disagree": 0, "too_close_to_tell": 1}, "mean_difference": -0.0475, "mean_absolute_difference_as_percent_of_the_mean_size": 6.5, "mean_absolute_difference_in_changes_between_members_as_percent_of_their_mean_size": 6.7}, "CCSD(T) on a cluster against r²SCAN+rVV10": {"on_each_member's_sign": {"agree": 2, "disagree": 0}, "on_each_pair's_order": {"agree": 0, "disagree": 0, "too_close_to_tell": 1}, "mean_difference": -0.03, "mean_absolute_difference_as_percent_of_the_mean_size": 6.5, "mean_absolute_difference_in_changes_between_members_as_percent_of_their_mean_size": null}}}, {"quantity": "the reaction energy, in eV", "methods_and_checks": [{"for": ["Al(OH)₂", "B(OH)₂", "Ga(OH)₂", "La(OH)₂", "Sn(OH)₃", "Ta(OH)₄", "Y(OH)₂", "Zn(OH)", "Zr(OH)₃"], "about": "Plane-wave PAW DFT on slabs in VASP 6.6.1, with no zero-point terms. A learned potential proposed the structures, r²SCAN+rVV10 converged them, and any other method is a single point on those. This sort of step missed our check against measurements. Against 4 measured apparent activation energies, of silanes with silica's OH and of water with Al–CH₃, with zero-point terms added, r²SCAN+rVV10 was off by 0.27 eV on average (31% of their mean size), and too low in 2. On the same structures the error was 0.26 eV (30%) in HSE06-D3(BJ), 0.28 eV (33%) in rev-vdW-DF2, 0.48 eV (56%) in RPBE. Of 5 differences over 0.3 eV between those cases, r²SCAN+rVV10 had the right sign in 3, and was off by 0.45 eV (55%) on average. One reference was measured in supercritical CO₂, and one is our slope through two measured rates. No barrier of a metal precursor, or on a nitride, was checked. As a rough test of energies, one molecule's ligand exchanges in r²SCAN+rVV10 released this share of a whole cycle's measured heat, which includes the film's condensation: 72% for Al₂O₃. These checks, and any counts of repeated searches, are from calculations in our DFT code, another code. On our DFT code's structures for 81 cases, VASP's barriers and energies differed from that code's by a mean 0.016 eV in r²SCAN+rVV10 (1.4% of their mean size), by 0.009 eV or less in HSE06-D3(BJ) and RPBE (under 1%), and by 0.031 eV in rev-vdW-DF2 (3%). In the 38 quickest of 64 cases that were repeated whole, r²SCAN+rVV10's values differed by a median 0.013 eV (1%). But three of those searches ended with another path or site, and had values up to fourfold, or 1.5 eV, apart. RPBE has no dispersion term, so can put a state that dispersion binds, as it does a large adsorbed molecule, far too high. The methods' agreement is therefore also counted without it."}, {"for": ["Ge(OH)₃", "In(OH)₂", "Mg(OH)", "Si(OH)₃"], "about": "Plane-wave PAW DFT on slabs in VASP 6.6.1, with no zero-point terms. A learned potential proposed the structures, r²SCAN+rVV10 converged them, and any other method is a single point on those. This sort of step missed our check against measurements. Against 4 measured apparent activation energies, of silanes with silica's OH and of water with Al–CH₃, with zero-point terms added, r²SCAN+rVV10 was off by 0.27 eV on average (31% of their mean size), and too low in 2. On the same structures the error was 0.26 eV (30%) in HSE06-D3(BJ), 0.28 eV (33%) in rev-vdW-DF2, 0.48 eV (56%) in RPBE. Of 5 differences over 0.3 eV between those cases, r²SCAN+rVV10 had the right sign in 3, and was off by 0.45 eV (55%) on average. One reference was measured in supercritical CO₂, and one is our slope through two measured rates. No barrier of a metal precursor, or on a nitride, was checked. As a rough test of energies, one molecule's ligand exchanges in r²SCAN+rVV10 released this share of a whole cycle's measured heat, which includes the film's condensation: 72% for Al₂O₃. These checks, and any counts of repeated searches, are from calculations in our DFT code, another code. On our DFT code's structures for 81 cases, VASP's barriers and energies differed from that code's by a mean 0.016 eV in r²SCAN+rVV10 (1.4% of their mean size), by 0.009 eV or less in HSE06-D3(BJ) and RPBE (under 1%), and by 0.031 eV in rev-vdW-DF2 (3%). In the 38 quickest of 64 cases that were repeated whole, r²SCAN+rVV10's values differed by a median 0.013 eV (1%). But three of those searches ended with another path or site, and had values up to fourfold, or 1.5 eV, apart. RPBE has no dispersion term, so can put a state that dispersion binds, as it does a large adsorbed molecule, far too high. The methods' agreement is therefore also counted without it. A value “on a cluster” is a hybrid's on the slab, corrected to the named method on a cluster that is cut from it, and so isn't independent of that hybrid's."}], "members": [{"member": "Al(OH)₂", "note": "Its own record lists a doubt. It counts from a metastable hydroxide, unlike some other steps on grafted hydroxides, so a difference from those can be that of their forms.", "r²SCAN+rVV10": -0.79, "HSE06-D3(BJ)": -0.83, "rev-vdW-DF2": -0.71, "RPBE": -0.41}, {"member": "B(OH)₂", "note": "In RPBE another of its products lies lower.", "r²SCAN+rVV10": -0.22, "HSE06-D3(BJ)": -0.28, "rev-vdW-DF2": -0.19, "RPBE": 0.27}, {"member": "Ga(OH)₂", "note": "Its own record lists a doubt. In RPBE another of its products lies lower. It counts from a metastable hydroxide, unlike some other steps on grafted hydroxides, so a difference from those can be that of their forms.", "r²SCAN+rVV10": -0.68, "HSE06-D3(BJ)": -0.75, "rev-vdW-DF2": -0.61, "RPBE": -0.21}, {"member": "Ge(OH)₃", "note": "Its own record lists a doubt.", "r²SCAN+rVV10": -0.57, "HSE06-D3(BJ)": -0.59, "rev-vdW-DF2": -0.48, "RPBE": 0.11}, {"member": "In(OH)₂", "note": "Its own record lists a doubt. Its barrier is out of a deeper well, in which a ligand has passed to the surface. It counts from a metastable hydroxide, unlike some other steps on grafted hydroxides, so a difference from those can be that of their forms. In such a lowest product the bridging O usually keeps an H, and the graft can gain a further bond to the surface, which the value includes.", "r²SCAN+rVV10": -0.84, "HSE06-D3(BJ)": -0.8, "rev-vdW-DF2": -0.65, "RPBE": -0.31}, {"member": "La(OH)₂", "note": "Its own record lists a doubt. Its barrier is out of a deeper well, in which a ligand has passed to the surface. It counts from a metastable hydroxide, unlike some other steps on grafted hydroxides, so a difference from those can be that of their forms. In such a lowest product the bridging O usually keeps an H, and the graft can gain a further bond to the surface, which the value includes.", "r²SCAN+rVV10": -1.32, "HSE06-D3(BJ)": -1.34, "rev-vdW-DF2": -1.2, "RPBE": -0.8}, {"member": "Mg(OH)", "note": "Its own record lists a doubt. It counts from a metastable hydroxide, unlike some other steps on grafted hydroxides, so a difference from those can be that of their forms.", "r²SCAN+rVV10": -0.98, "HSE06-D3(BJ)": -1.04, "rev-vdW-DF2": -0.83, "RPBE": -0.57}, {"member": "Si(OH)₃", "note": "Its own record lists a doubt.", "r²SCAN+rVV10": -0.6, "HSE06-D3(BJ)": -0.64, "rev-vdW-DF2": -0.53, "RPBE": 0.06}, {"member": "Sn(OH)₃", "note": "Its own record lists a doubt. In RPBE another of its products lies lower. It counts from a metastable hydroxide, unlike some other steps on grafted hydroxides, so a difference from those can be that of their forms.", "r²SCAN+rVV10": -0.66, "HSE06-D3(BJ)": -0.71, "rev-vdW-DF2": -0.57, "RPBE": -0.02}, {"member": "Ta(OH)₄", "r²SCAN+rVV10": -0.7, "HSE06-D3(BJ)": -0.75, "rev-vdW-DF2": -0.62, "RPBE": -0.02}, {"member": "Y(OH)₂", "note": "Its own record lists a doubt. A ligand on its prepared surface had gained or lost an atom.", "r²SCAN+rVV10": -1.1, "HSE06-D3(BJ)": -1.09, "rev-vdW-DF2": -0.98, "RPBE": -0.5}, {"member": "Zn(OH)", "note": "Its own record lists a doubt. Its barrier is out of a deeper well, in which a bond has already changed. It counts from a metastable hydroxide, unlike some other steps on grafted hydroxides, so a difference from those can be that of their forms.", "r²SCAN+rVV10": -0.71, "HSE06-D3(BJ)": -0.77, "rev-vdW-DF2": -0.55, "RPBE": -0.18}, {"member": "Zr(OH)₃", "note": "Its own record lists a doubt. In RPBE another of its products lies lower. Its barrier is out of a deeper well, in which a ligand has passed to the surface. In such a lowest product the bridging O usually keeps an H, and the graft can gain a further bond to the surface, which the value includes.", "r²SCAN+rVV10": -0.74, "HSE06-D3(BJ)": -0.7, "rev-vdW-DF2": -0.57, "RPBE": 0.43}], "agreement": {"margin": 0.03, "all methods but RPBE": {"on_each_member's_sign": {"agree": 13, "disagree": 0}, "on_each_pair's_order": {"agree": 64, "disagree": 3, "too_close_to_tell": 11}}, "all methods": {"on_each_member's_sign": {"agree": 7, "disagree": 4, "too_close_to_tell": 2}, "on_each_pair's_order": {"agree": 59, "disagree": 9, "too_close_to_tell": 10}}, "HSE06-D3(BJ) against r²SCAN+rVV10": {"on_each_member's_sign": {"agree": 13, "disagree": 0}, "on_each_pair's_order": {"agree": 67, "disagree": 2, "too_close_to_tell": 9}, "mean_difference": -0.0292, "mean_absolute_difference_as_percent_of_the_mean_size": 5.7, "mean_absolute_difference_in_changes_between_members_as_percent_of_their_mean_size": 14.1}, "rev-vdW-DF2 against r²SCAN+rVV10": {"on_each_member's_sign": {"agree": 13, "disagree": 0}, "on_each_pair's_order": {"agree": 65, "disagree": 3, "too_close_to_tell": 10}, "mean_difference": 0.109, "mean_absolute_difference_as_percent_of_the_mean_size": 14.3, "mean_absolute_difference_in_changes_between_members_as_percent_of_their_mean_size": 18.5}, "RPBE against r²SCAN+rVV10": {"on_each_member's_sign": {"agree": 7, "disagree": 4, "too_close_to_tell": 2}, "on_each_pair's_order": {"agree": 63, "disagree": 8, "too_close_to_tell": 7}, "mean_difference": 0.597, "mean_absolute_difference_as_percent_of_the_mean_size": 78.3, "mean_absolute_difference_in_changes_between_members_as_percent_of_their_mean_size": 67.0}}}]}